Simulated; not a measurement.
{"formula": "Sr2YAlTe5", "space_group": "Cmc2_1", "property": "effective masses", "method": {"name": "r²SCAN+rVV10 without spin–orbit coupling or phonons, as the bare bands' conductivity masses, averaged over each edge's carriers at 300 K", "program": "The DFT code and BoltzTraP2 26.3.1", "known_error": "In our tests against HSE06 with spin–orbit coupling, r²SCAN's mean masses were 8% off for the electrons of 12 semiconductors and 13% off for the holes of nine, which were mostly too light."}, "notes": ["A carrier's mass is the harmonic mean over directions.", "The distance to the next band is the least at one k-point, among the states within 0.1 eV of the edge.", "Spin–orbit coupling on its heavy atoms can change the masses markedly.", "Coordinates of k are in the reciprocal axes of the conventional cell.", "The remaining notes are on the crystal's structure and ground state.", "The gap in r²SCAN+rVV10 is typically 20 to 30% too narrow, by our tests.", "With spin–orbit coupling a gap in r²SCAN+rVV10 is usually too narrow, so it needn't be nearer the real one than the gap without."], "structure": {"cell": {"a": 4.361, "b": 19.802, "c": 13.788}, "sites": [["Sr", "4a", 0, 0.1196, 0], ["Sr", "4a", 0, 0.1237, 0.3566], ["Y", "4a", 0, 0.2044, 0.6563], ["Al", "4a", 0, 0.4393, 0.255], ["Te", "4a", 0, 0.0429, 0.6451], ["Te", "4a", 0, 0.2945, 0.0046], ["Te", "4a", 0, 0.3124, 0.3172], ["Te", "4a", 0, 0.3554, 0.6767], ["Te", "4a", 0, 0.5014, 0.4177]], "relaxed_in": "r²SCAN+rVV10", "starting_structure": "a calculated one from the Alexandria database"}, "values": {"electron_mass_mₑ": 0.45, "electron_masses_by_direction_mₑ": {"along a": 0.22, "along c": 0.64, "along b": 1.9}, "electron_density_of_states_mass_mₑ": 0.59, "effective_density_of_conduction_states_at_300_K_per_cm3": 1.1e+19, "conduction_bottom_at": "zone-boundary point k = (0, 1, 0)", "distance_to_the_next_conduction_band_eV": 0.08, "hole_mass_mₑ": 0.76, "hole_masses_by_direction_mₑ": {"along b": 0.38, "along a": 1.4, "along c": 1.8}, "hole_density_of_states_mass_mₑ": 1.0, "effective_density_of_valence_states_at_300_K_per_cm3": 2.7e+19, "valence_top_at": "Γ", "distance_to_the_next_valence_band_eV": 0.01}, "ground_state": {"method": "r²SCAN+rVV10", "program": "dft", "energy_above_hull_meV_per_atom": 9, "magnetic_order": "none"}, "run_times": {"this_property": ["r²SCAN+rVV10 single point with band energies, 6 runs (18 atoms, 20 k-points): from 17 s (bands at 28 k-points) to 2.9 min (bands at 320 k-points) on 16 vCPUs (AMD EPYC), summing to 8.4 min.", "BoltzTraP2, band interpolation and Boltzmann transport (18 atoms, 9 bands, 568 irreducible k-points): 19 s on 4 vCPUs (AMD EPYC).", "Together these used 2.3 vCPU-hours."]}}